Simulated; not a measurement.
{"formula": "ZnBeTe2", "space_group": "Cm", "property": "effective masses", "method": {"name": "r²SCAN+rVV10 without spin–orbit coupling or phonons, as the bare bands' conductivity masses, averaged over each edge's carriers at 300 K", "program": "The DFT code and BoltzTraP2 26.3.1", "known_error": "In our tests against HSE06 with spin–orbit coupling, r²SCAN's mean masses were 8% off for the electrons of 12 semiconductors and 13% off for the holes of nine, which were mostly too light."}, "notes": ["A carrier's mass is the harmonic mean over directions.", "The distance to the next band is the least at one k-point, among the states within 0.1 eV of the edge.", "Spin–orbit coupling on its heavy atoms can change the masses markedly.", "Coordinates of k are in the reciprocal axes of the conventional cell.", "The remaining notes are on the crystal's structure and ground state.", "The gap in r²SCAN+rVV10 is typically 20 to 30% too narrow, by our tests.", "With spin–orbit coupling a gap in r²SCAN+rVV10 is usually too narrow, so it needn't be nearer the real one than the gap without."], "values": {"electron_mass_mₑ": 0.41, "electron_masses_by_direction_mₑ": {"at 2° from c": 0.22, "along b": 0.51, "at 2° from the normal to the bc plane": 1.4}, "electron_density_of_states_mass_mₑ": 1.2, "effective_density_of_conduction_states_at_300_K_per_cm3": 3.2e+19, "conduction_bottom_at": "near k = (0.66, 0.49, −0.5)", "distance_to_the_next_conduction_band_eV": 0.14, "hole_mass_mₑ": 0.55, "hole_masses_by_direction_mₑ": {"along b": 0.3, "at 11° from [10−1]": 0.9, "at 30° from the normal to the ab plane": 1.0}, "hole_density_of_states_mass_mₑ": 0.67, "effective_density_of_valence_states_at_300_K_per_cm3": 1.4e+19, "valence_top_at": "Γ", "distance_to_the_next_valence_band_eV": 0.02}, "structure": {"cell": {"a": 15.374, "b": 4.125, "c": 7.168, "beta": 117.48}, "sites": [["Zn", "2a", 0, 0, 0], ["Zn", "2a", 0.2434, 0, 0.9112], ["Be", "2a", 0.4943, 0, 0.4907], ["Be", "2a", 0.7498, 0, 0.418], ["Te", "2a", 0.0524, 0, 0.7021], ["Te", "2a", 0.3114, 0, 0.3216], ["Te", "2a", 0.568, 0, 0.2485], ["Te", "2a", 0.8093, 0, 0.7967]], "relaxed_in": "r²SCAN+rVV10", "starting_structure": "a calculated one from the Alexandria database"}, "ground_state": {"method": "r²SCAN+rVV10", "program": "dft", "energy_above_hull_meV_per_atom": 27, "magnetic_order": "none"}, "run_times": {"this_property": ["r²SCAN+rVV10 single point with band energies, 3 runs (8 atoms, 48 k-points): from 8 s (bands at 1 k-point) to 18 s (bands at 72 k-points) on 4 vCPUs (AMD EPYC), summing to 36 s.", "r²SCAN+rVV10 single point with band energies, 4 runs (8 atoms, 48 k-points): from 14 s (bands at 320 k-points) to 17 s (bands at 252 k-points) on 16 vCPUs (AMD EPYC), summing to 61 s.", "BoltzTraP2, band interpolation and Boltzmann transport (8 atoms, 5 bands, 599 irreducible k-points): 41 s on 4 vCPUs (AMD EPYC).", "Together these used 21 vCPU-minutes."]}}